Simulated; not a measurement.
{"formula": "Sc2VNi9", "space_group": "P4/mmm", "property": "Bader charges", "method": {"name": "r²SCAN, with Bader's analysis of the density", "program": "our DFT code", "known_error": "In our tests on over 100 crystals, our DFT code's and VASP's mean charges of an element differed by 0.01 e in the median, and by about 0.3 e at most, in perchlorates, where our DFT code's match a calculation with all the electrons."}, "notes": ["Sites are numbered by element in the order of the structure's list, and are given only where an element's atoms differ by 0.05 e or more.", "A Bader charge is not an oxidation state: in a salt it's usually smaller, and in an alloy it also counts how the atoms share the space.", "Our own script averages the atoms' charges, and gives any maximum of the density on a bond between two like atoms of a non-metal or metalloid to those atoms.", "Electrons between the atoms, as in an electride, count as an atom's unless the density has a maximum there."], "caution": "The crystal's structure or ground state is in some doubt; see the notes after the results.", "values": {"mean_charges_e": {"Sc": 1.5, "V": 1.15, "Ni": -0.46}, "charges_of_unlike_sites_e": {"Ni1": -0.33, "Ni2": -0.51, "Ni3": -0.53, "Ni4": -0.44}, "mean_basin_volumes_Å3": {"Sc": 9.2, "V": 9.1, "Ni": 12.7}}, "structure": {"cell": {"a": 3.615, "c": 10.862}, "sites": [["Sc", "2g", 0, 0, 0.3311], ["V", "1a", 0, 0, 0], ["Ni", "1c", 0.5, 0.5, 0], ["Ni", "2e", 0, 0.5, 0.5], ["Ni", "2h", 0.5, 0.5, 0.3257], ["Ni", "4i", 0, 0.5, 0.1521]], "relaxed_in": "r²SCAN", "starting_structure": "a calculated one from the Alexandria database"}, "ground_state": {"method": "r²SCAN", "program": "our DFT code", "energy_above_hull_meV_per_atom": 11, "magnetic_order": "ferromagnetic", "kind_of_order_is_decided_in_this_method": false}, "notes_on_the_results": {"notes": ["The remaining notes are on the crystal's structure and ground state.", "The magnetic order is undecided, since the lowest states are too close to rank with confidence. DFT often gives a metal weak moments that the real one lacks, so this one's may not be real."]}, "run_times": {"this_property": ["Our DFT code, r²SCAN single point with Bader charges (12 atoms, 588 k-points, spin-polarised): 77 s on 16 vCPUs (AMD EPYC)."]}}